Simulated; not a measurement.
{"formula": "VMoTe4", "space_group": "P-6m2", "property": "magnetocrystalline anisotropy and orbital moments", "method": {"name": "r²SCAN with spin–orbit coupling, by second variation with a local stand-in for r²SCAN's exchange–correlation kernel in the spins' response", "program": "dft", "known_error": "Our tests hardly cover such a crystal, and so don't give its error."}, "notes": ["These values belong to the calculated collinear order, which may well not be the real one, and another order would have others.", "Orbital moments are means over a site's atoms, within atomic spheres, in second variation, and positive where parallel to the atom's spin.", "None of the insulators with first-row d³ or high-spin d⁵ ions that we set against measurement had a measured anisotropy over 0.3 meV per magnetic atom. Where the calculated one was larger, PBE and r²SCAN have differed by as much as a factor of two or three.", "The finest k-mesh has 1,024 points, with 94 empty bands and a smearing of 0.05 eV.", "The anisotropy is for 0 K, and includes the dipolar energy. We haven't tested the orbital moments against measurements.", "An element's sites are numbered as they come in the structure.", "The remaining notes are on the crystal's structure and ground state.", "r²SCAN+rVV10 can choose the wrong magnetic order, or give one to a crystal that really has none."], "caution": "Some of these results are doubtful; see the notes after them.", "structure": {"cell": {"a": 3.571, "c": 14.067}, "sites": [["V", "1a", 0, 0, 0], ["Mo", "1d", "1/3", "2/3", 0.5], ["Te", "2g", 0, 0, 0.3732], ["Te", "2h", "1/3", "2/3", 0.1239]], "relaxed_in": "r²SCAN+rVV10", "starting_structure": "a calculated one from the Open Quantum Materials Database"}, "values": {"anisotropy_constant_MJ_per_m3": -1.47, "anisotropy_energy_meV_per_magnetic_atom": -1.4, "easy_plane_at_right_angles_to": "c", "direction_is_clear_of_the_known_error": null, "spin_magnetisation_T": 0.08, "orbital_moments_μB": {"spins along c": {"V": -0.012, "Te2": 0.002}, "spins along a": {"V": 0.018, "Te2": 0.006}}}, "ground_state": {"method": "r²SCAN+rVV10", "program": "dft", "energy_above_hull_meV_per_atom": 70, "magnetic_order": "ferromagnetic", "kind_of_order_is_decided_in_this_method": false}, "notes_on_the_results": {"notes": ["These values may be far off, even in sign, since it is an insulator whose V has 0 of one spin's d orbitals, and none of the other's, over 80% full.", "Spin–orbit coupling is added to the collinear state by second variation. In r²SCAN the spin moments within atomic spheres are V 1.19, Te2 −0.11 μB. Without spin–orbit coupling, and on a rough k-mesh, the gap is about 0.2 eV.", "The spins come out lying in the plane at right angles to c. Along c they cost 1.43 meV per magnetic atom more, so K = −1.47 MJ/m³, to within about 0.02 from the k-points and their smearing.", "In meV per magnetic atom, the energy along a less that along c is made of −1.41 from spin–orbit coupling in second variation and −0.01 from the dipolar fields of every atom's moment, an anion's too (without a sample's shape). Half the change in each element's spin–orbit energy is V −0.17, Mo +0.01, Te −1.06. That splits what two elements cause together equally between them, and would add up to the first part if second order were exact.", "The anisotropy field 2|K|/M would be 49.3 T, but no field, magnetic hardness or energy product is given as a value where μ₀M is under 0.2 T.", "The DFT code's own check of how the spins respond is poor here, so second variation may be far off a self-consistent result.", "The remaining notes are on the crystal's structure and ground state.", "The magnetic order is undecided, since the lowest states are too close to rank with confidence.", "Calculated moments can open a gap as narrow as this crystal's in one that is really a metal, as r²SCAN's do in TaSe₂, though a real gap may also be wider."]}, "run_times": {"this_property": ["r²SCAN single point with force-theorem magnetic anisotropy, 2 runs (6 atoms, 128 k-points, spin-polarised): 69 s and 3.0 min (1,024-point k-mesh for the non-self-consistent bands) on 4 vCPUs (AMD EPYC).", "pymatgen, Ewald sums of magnetic dipoles: 1 s on 4 vCPUs (AMD EPYC).", "Together these used 16 vCPU-minutes."]}}